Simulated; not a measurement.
{"title": "Ligand exchange on a hydrogen-ended face, on Ge(100)-(2×1), with one H on each dimer atom: Hf(NMe₂)₄ binds at Ge–H and loses NMe₂ as HNMe₂", "sort": "ligand exchange on a hydrogen-ended face", "process": "Steps of this sort occur in a precursor's half-cycle of atomic layer deposition. These molecules and this surface are one of many combinations that were calculated for comparison, and need not be a working process.", "equation": "Ge–H* + Hf(NMe₂)₄ → Ge–Hf(NMe₂)₃* + HNMe₂", "notation": "A star marks what is bound to the surface. NMe₂ is dimethylamido.", "surface": "Ge(100)-(2×1), with one H on each dimer atom", "molecules": ["Hf(NMe₂)₄, tetrakis(dimethylamido)hafnium (TDMAH)", "HNMe₂, dimethylamine"], "series": [{"series": "on several surfaces: Hf(NMe₂)₄ binds at X–H and loses NMe₂ as HNMe₂", "what_changes": "the surface", "here": "Ge(100)-(2×1), with one H on each dimer atom"}, {"series": "on Ge(100)-(2×1), with one H on each dimer atom: M(NMe₂)₄ binds at Ge–H and loses NMe₂ as HNMe₂", "what_changes": "the central atom M", "here": "Hf"}, {"series": "on Ge(100)-(2×1), with one H on each dimer atom: HfL₄ binds at Ge–H and loses L as HL", "what_changes": "the ligand L", "here": "NMe₂"}], "method": {"slab": "The slab was cut from the bulk crystal, with 7 atomic layers and an H-capped back. The lowest 2 layers and their H are held. The cell has r²SCAN+rVV10's own lattice constants. For this record DFT relaxed all but the 32 held atoms of the slab's 80 (Ge₅₆H₂₄), in a periodic cell of 11.31 by 11.31 Å at 90° (1.28 nm²) that is 30 Å high.", "dft": "Plane-wave PAW DFT in our DFT code, with a cutoff of 510 eV (around which the plane waves fade out), a 2×2 mesh of k-points shifted from Γ by 0.5 and 0.5 of a step, Gaussian smearing of 0.01 eV and a dipole correction. Each gas is one molecule in a box, at the same cutoff. Structures were converged on r²SCAN+rVV10's own forces, to 0.03 eV/Å unless a doubt says otherwise, by our optimiser, in which a learned potential only chooses the next point. Each energy is then a single point with a search for lower electronic states, magnetic ones included. The values in HSE06-D3(BJ), rev-vdW-DF2, RPBE and ωB97M-V are such single points on r²SCAN+rVV10's structures, and not those methods' own minima or saddles. RPBE has no dispersion term, so can put a state that dispersion binds, as it does a large adsorbed molecule, far too high. The values on a finer k-mesh are single points on the same structures. VASP 6.6.1 repeated r²SCAN+rVV10's single points, with its own PAW datasets and a cutoff of 600 eV.", "search": "Paths were searched with the potential PET-MAD (PET-MAD-S 1.6, learned from r²SCAN without spin), with D3(BJ) added. From 2 choices of reacting atoms it relaxed 215 poses with the bonds half made, tried to climb from 27 of them to saddles, and drove the bonds from 20 other starts, and found 20 paths, repeats included. A second learned potential made 139 further searches for saddles and relaxed 200 poses of the adsorbed gas. The path that is given began as the second potential's proposal. 5 of the lowest paths were then tried in DFT. The record gives one that runs downhill from the gas if there is one, and otherwise the lowest, preferring those without side reactions. Each saddle has a negative curvature in DFT, and was followed down on both sides. A lower path, or another reaction altogether, may exist. Any barrier between the gas and the path's start wasn't searched for in DFT.", "zero_point_terms": "They are harmonic, from the vibrations of 19 atoms at and around the reacting bonds, with all the others held. Each is for r²SCAN+rVV10's own states, and needn't suit a method whose value is between others. None is given for a value whose free molecule isn't wholly among those atoms.", "warnings": "The optimiser's points go through the program's interface for dynamics, which can warn of a trajectory's energy whenever the search jumps to an unrelated structure. A real change of electronic state at a given structure shows against its single point, and is then listed as a doubt."}, "known_errors": ["This sort of step hasn't been checked against measurements. Where 17 of our saddles' energies from the gas were set against experiments, mostly for small molecules on silicon and metals, r²SCAN+rVV10 was off by 0.38 eV on average (70% of their mean size), and too low in 16. On the same structures the error was 0.30 eV (55%) in rev-vdW-DF2, 0.28 eV (51%) in RPBE.", "In 97 random steps of this kind, searched with one potential, a second search with twice the tries found a path more than 0.1 eV lower, or one with no barrier, in 16, where barriers averaged 0.9 eV. Three slower ones hadn't ended, and neither search can find a mechanism that wasn't among its routes.", "On our structures, mostly of non-metals, VASP's single points repeated 133 of r²SCAN+rVV10's barriers to 0.008 eV on average (1% of their mean size), and 159 reaction energies to 0.012 eV (1%). A finer k-mesh moved such values by under 0.01 eV on average (under 1%), and by 0.17 eV at most.", "Energies are electronic ones, extrapolated to no smearing, with no zero-point, thermal or entropy terms and no spin–orbit coupling. They hold for this slab and coverage, and the slab's size wasn't varied for this case."], "reacting_bonds": {"site_and_mechanism": "at a GeH bonded to three Ge, with that group's own hydrogen", "bonds_to_form": ["H74–N83", "Hf81–Ge50"], "bonds_to_break": ["Ge50–H74"], "bonds_free_to_break_or_stay": ["Hf81–N83"]}, "outcome": "One saddle was found on the path. The path's largest rise is from the path's end to the products apart.", "values": [{"quantity": "barrier", "definition": "The energy of the saddle less that of the adsorbed complex. The path itself starts 0.05 eV above the latter, and no barrier between those two was calculated.", "eV": {"r²SCAN+rVV10": 0.27, "HSE06-D3(BJ)": 0.31, "rev-vdW-DF2": 0.22, "RPBE": 0.26, "ωB97M-V": 0.53, "r²SCAN+rVV10 on a finer k-mesh": 0.27, "r²SCAN+rVV10 in VASP": 0.27}, "agreement": "The slab's 4 methods with dispersion span 0.31 eV, or 115% of r²SCAN+rVV10's value.", "zero_point_term_to_add_eV": {"r²SCAN+rVV10": -0.03}}, {"quantity": "saddle's energy from the gas", "definition": "The energy of the saddle less that of the reactants apart. It's negative where the saddle lies below the gas's level.", "eV": {"r²SCAN+rVV10": -0.42, "HSE06-D3(BJ)": -0.52, "rev-vdW-DF2": -0.39, "RPBE": 0.79, "ωB97M-V": -0.27, "r²SCAN+rVV10 on a finer k-mesh": -0.42, "r²SCAN+rVV10 in VASP": -0.45}, "agreement": "The slab's 4 methods with dispersion agree on the sign, and span 0.25 eV, or 60% of r²SCAN+rVV10's value. RPBE, without dispersion, has the opposite sign to r²SCAN+rVV10."}, {"quantity": "reverse barrier", "definition": "The energy of the saddle less that of the path's end.", "eV": {"r²SCAN+rVV10": 0.47, "HSE06-D3(BJ)": 0.57, "rev-vdW-DF2": 0.41, "RPBE": 0.03, "ωB97M-V": 0.71, "r²SCAN+rVV10 on a finer k-mesh": 0.47, "r²SCAN+rVV10 in VASP": 0.47}, "agreement": "The slab's 4 methods with dispersion span 0.30 eV, or 64% of r²SCAN+rVV10's value.", "zero_point_term_to_add_eV": {"r²SCAN+rVV10": -0.22}}, {"quantity": "largest rise", "definition": "Each method's own largest rise from one state to a later one, between the reactants and the products, among the states that it calculated. In r²SCAN+rVV10 it's from the path's end to the products apart.", "eV": {"r²SCAN+rVV10": 0.4, "HSE06-D3(BJ)": 0.33, "rev-vdW-DF2": 0.34, "RPBE": 0.79, "ωB97M-V": 0.53, "r²SCAN+rVV10 on a finer k-mesh": 0.4, "r²SCAN+rVV10 in VASP": 0.42}, "agreement": "The slab's 4 methods with dispersion span 0.20 eV, or 50% of r²SCAN+rVV10's value.", "zero_point_term_to_add_eV": {"r²SCAN+rVV10": -0.08}}, {"quantity": "adsorption energy", "definition": "The energy of the adsorbed complex less that of the reactants apart. It's negative where the gas binds, before it reacts. Only places near the reacting sites were searched.", "eV": {"r²SCAN+rVV10": -0.69, "HSE06-D3(BJ)": -0.84, "rev-vdW-DF2": -0.61, "RPBE": 0.53, "ωB97M-V": -0.8, "r²SCAN+rVV10 on a finer k-mesh": -0.69, "r²SCAN+rVV10 in VASP": -0.71}, "agreement": "The slab's 4 methods with dispersion agree on the sign, and span 0.23 eV, or 33% of r²SCAN+rVV10's value. RPBE, without dispersion, has the opposite sign to r²SCAN+rVV10."}, {"quantity": "reaction energy", "definition": "The energy of the products apart less that of the reactants apart. It's negative where the step releases energy. The surface after was relaxed from this path's end, and may not be in its lowest form.", "eV": {"r²SCAN+rVV10": -0.49, "HSE06-D3(BJ)": -0.76, "rev-vdW-DF2": -0.45, "RPBE": 0.33, "ωB97M-V": -0.55, "r²SCAN+rVV10 on a finer k-mesh": -0.49, "r²SCAN+rVV10 in VASP": -0.5}, "agreement": "The slab's 4 methods with dispersion agree on the sign, and span 0.31 eV, or 63% of r²SCAN+rVV10's value. RPBE, without dispersion, has the opposite sign to r²SCAN+rVV10."}, {"quantity": "reaction energy before anything leaves", "definition": "The energy of the path's end less that of the reactants apart.", "eV": {"r²SCAN+rVV10": -0.89, "HSE06-D3(BJ)": -1.09, "rev-vdW-DF2": -0.8, "RPBE": 0.76, "ωB97M-V": -0.97, "r²SCAN+rVV10 on a finer k-mesh": -0.89, "r²SCAN+rVV10 in VASP": -0.92}, "agreement": "The slab's 4 methods with dispersion agree on the sign, and span 0.29 eV, or 33% of r²SCAN+rVV10's value. RPBE, without dispersion, has the opposite sign to r²SCAN+rVV10."}, {"quantity": "desorption energy of what leaves", "definition": "The energy of the products apart less that of the path's end. It includes the surface's relaxation afterwards, and no barrier to it was searched for.", "eV": {"r²SCAN+rVV10": 0.4, "HSE06-D3(BJ)": 0.33, "rev-vdW-DF2": 0.34, "RPBE": -0.42, "ωB97M-V": 0.42, "r²SCAN+rVV10 on a finer k-mesh": 0.4, "r²SCAN+rVV10 in VASP": 0.42}, "agreement": "The slab's 4 methods with dispersion agree on the sign, and span 0.09 eV, or 22% of r²SCAN+rVV10's value. RPBE, without dispersion, has the opposite sign to r²SCAN+rVV10.", "zero_point_term_to_add_eV": {"r²SCAN+rVV10": -0.08}}], "rate_constants": {"about": "log₁₀ of rates in s⁻¹ over one saddle at one site, by harmonic transition-state theory. Each takes its method's energies, and r²SCAN+rVV10's quantum vibrations of the atoms that the zero-point terms cover, with those under 50 cm⁻¹ raised to that. The spread is that of the methods with dispersion. It isn't the whole error, since tunnelling, other paths, anharmonic motion and the other atoms' entropy are left out. None is given where a barrier is too low for the theory, or from a molecule that the method binds by under 3kT. They haven't been checked against measurements, and aren't rates of growth or etching.", "tables": [{"of": "From the adsorbed complex over the saddle. The molecule can desorb instead, so this doesn't rank gases by how readily they react. Another stretch of the step rises by more than this barrier, so the whole step can be slower.", "rates": [{"celsius": 100, "log10_per_second": {"r²SCAN+rVV10": 9.3, "HSE06-D3(BJ)": 8.7, "rev-vdW-DF2": 10.1, "RPBE": null, "ωB97M-V": 5.9}, "spread_in_decades": 4.2}, {"celsius": 200, "log10_per_second": {"r²SCAN+rVV10": 10.0, "HSE06-D3(BJ)": 9.6, "rev-vdW-DF2": 10.6, "RPBE": null, "ωB97M-V": 7.3}, "spread_in_decades": 3.3}, {"celsius": 300, "log10_per_second": {"r²SCAN+rVV10": 10.5, "HSE06-D3(BJ)": 10.1, "rev-vdW-DF2": 11.0, "RPBE": null, "ωB97M-V": 8.3}, "spread_in_decades": 2.7}, {"celsius": 400, "log10_per_second": {"r²SCAN+rVV10": 10.8, "HSE06-D3(BJ)": 10.5, "rev-vdW-DF2": 11.3, "RPBE": null, "ωB97M-V": 8.9}, "spread_in_decades": 2.4}]}, {"of": "Backwards from the path's end over the saddle. The molecule can desorb instead, so this doesn't rank gases by how readily they react.", "rates": [{"celsius": 100, "log10_per_second": {"r²SCAN+rVV10": 9.0, "HSE06-D3(BJ)": 7.8, "rev-vdW-DF2": 10.0, "RPBE": null, "ωB97M-V": 5.9}, "spread_in_decades": 4.1}, {"celsius": 200, "log10_per_second": {"r²SCAN+rVV10": 9.8, "HSE06-D3(BJ)": 8.9, "rev-vdW-DF2": 10.6, "RPBE": null, "ωB97M-V": 7.4}, "spread_in_decades": 3.2}, {"celsius": 300, "log10_per_second": {"r²SCAN+rVV10": 10.4, "HSE06-D3(BJ)": 9.6, "rev-vdW-DF2": 11.0, "RPBE": null, "ωB97M-V": 8.3}, "spread_in_decades": 2.7}, {"celsius": 400, "log10_per_second": {"r²SCAN+rVV10": 10.7, "HSE06-D3(BJ)": 10.1, "rev-vdW-DF2": 11.3, "RPBE": null, "ωB97M-V": 9.0}, "spread_in_decades": 2.3}]}]}, "notes": ["Where two minima follow each other on the path, the saddle between them wasn't located. They can differ in conformation or in bonding.", "A separate search over sites and conformers found no product of this equation alone that lies more than 0.05 eV below this path's."], "states": {"about": "All of these are r²SCAN+rVV10's, unless a key names another method. An atom's number is its place in the cell, and a bonded neighbour is any atom within about 1.3 times the sum of the covalent radii, which at a saddle can be a mere contact. Energies count from the surface before the step, with any arriving gas far away. An imaginary wavenumber is from DFT's curvature along a direction that the optimiser's model gave, so its size is a lower limit. Stiff vibrations are the harmonic ones above 1300 cm⁻¹, of the atoms around the reacting bonds alone. Bader's charges are left out where their basins were doubtful, and on a slab with covalent bonds between like atoms, where their signs can mislead. Löwdin's are on another scale, and are too positive by the electrons that their orbitals miss, as their mean shows. A slab's gap and edges are those of the whole thin slab at its k-points, surface states and underside included, so they aren't the material's own. Those points omit Γ, so they can overstate even the slab's gap, and serve only to compare states. Where a molecule has no bound empty level, its LUMO is a state of its box. The dipole is the whole cell's, and is positive where its positive end is on top.", "in_order": [{"state": "the surface before the step", "is": "a minimum", "lengths_Å": {"Ge50–H74": 1.54}, "stiff_vibrations_per_cm": [2048, 2056], "bonded_neighbours_Å": {"Ge50": "H74 1.54, Ge42 2.45, Ge47 2.45, Ge53 2.50", "H74": "Ge50 1.54"}, "loewdin_charges_e": {"Ge50": 0.1, "H74": -0.02, "mean of all atoms": 0.03}, "gap_eV": {"r²SCAN+rVV10": 1.39, "HSE06-D3(BJ)": 1.79}, "band_edges_from_the_vacuum_eV": {"r²SCAN+rVV10": {"highest_filled": -4.93, "lowest_empty": -3.54}, "HSE06-D3(BJ)": {"highest_filled": -5.11, "lowest_empty": -3.32}}, "dipole_e_Å": -0.01}, {"state": "the arriving gas", "is": "a molecule of HfC₈H₂₄N₄", "lengths_Å": {"Hf81–N83": 2.03}, "bonded_neighbours_Å": {"Hf81": "N110 2.03, N83 2.03, N92 2.03, N101 2.04", "N83": "C84 1.44, C82 1.45, Hf81 2.03"}, "loewdin_charges_e": {"Hf81": 1.31, "N83": -0.43, "mean of all atoms": 0.04}, "homo_lumo_gap_eV": {"r²SCAN+rVV10": 4.44, "HSE06-D3(BJ)": 4.79}}, {"state": "the adsorbed complex", "is": "a minimum off the path, the lowest that was found with the gas whole, which may lie at another site", "energy_eV": -0.69, "lengths_Å": {"Hf81–N83": 2.04, "Hf81–H74": 3.1, "N83–H74": 2.46}, "bonded_neighbours_Å": {"H74": "Ge50 1.54", "Hf81": "N110 2.03, N92 2.03, N83 2.04, N101 2.05", "N83": "C84 1.44, C82 1.45, Hf81 2.04"}, "loewdin_charges_e": {"H74": -0.03, "Hf81": 1.3, "N83": -0.41, "mean of all atoms": 0.03}, "gap_eV": {"r²SCAN+rVV10": 1.39, "HSE06-D3(BJ)": 1.79}, "dipole_e_Å": 0.14}, {"state": "the path's start", "is": "a minimum", "energy_eV": -0.64, "lengths_Å": {"H74–N83": 2.35, "Hf81–Ge50": 4.63, "Ge50–H74": 1.54, "Hf81–N83": 2.06}}, {"state": "the saddle", "is": "a saddle", "energy_eV": -0.42, "lengths_Å": {"H74–N83": 1.46, "Hf81–Ge50": 4.4, "Ge50–H74": 1.74, "Hf81–N83": 2.13}, "angles_deg": {"Ge50–H74–N83": 165, "Hf81–N83–H74": 102, "H74–Ge50–Hf81": 20, "N83–Hf81–Ge50": 42}, "imaginary_wavenumber_per_cm": 734, "bonded_neighbours_Å": {"Ge50": "H74 1.74, Ge42 2.46, Ge47 2.46, Ge53 2.51", "H74": "Ge50 1.74", "Hf81": "N92 2.01, N110 2.01, N101 2.02, N83 2.13", "N83": "C84 1.46, C82 1.46, Hf81 2.13"}, "loewdin_charges_e": {"Ge50": -0.11, "H74": 0.1, "Hf81": 1.31, "N83": -0.4, "mean of all atoms": 0.03}, "gap_eV": {"r²SCAN+rVV10": 1.37, "HSE06-D3(BJ)": 1.77}, "dipole_e_Å": 0.84}, {"state": "intermediate 1", "is": "a minimum", "energy_eV": -0.65, "lengths_Å": {"H74–N83": 1.08, "Hf81–Ge50": 4.35, "Ge50–H74": 2.17, "Hf81–N83": 2.22}}, {"state": "the path's end", "is": "a minimum", "energy_eV": -0.89, "lengths_Å": {"H74–N83": 1.02, "Hf81–Ge50": 3.1, "Ge50–H74": 2.67, "Hf81–N83": 2.38}, "bonded_neighbours_Å": {"Ge50": "Ge47 2.52, Ge42 2.52, Ge53 2.53, Hf81 3.10", "H74": "N83 1.02", "Hf81": "N92 2.01, N110 2.02, N101 2.04, N83 2.38, Ge50 3.10", "N83": "H74 1.02, C84 1.48, C82 1.48, Hf81 2.38"}, "loewdin_charges_e": {"Ge50": -0.31, "H74": 0.31, "Hf81": 1.26, "N83": -0.35, "mean of all atoms": 0.03}, "gap_eV": {"r²SCAN+rVV10": 1.35, "HSE06-D3(BJ)": 1.74}, "dipole_e_Å": 0.77}, {"state": "the surface after the step", "is": "a minimum", "lengths_Å": {"Hf81–Ge50": 2.78}, "stiff_vibrations_per_cm": [2018], "bonded_neighbours_Å": {"Ge50": "Ge47 2.47, Ge42 2.47, Ge53 2.52, Hf81 2.78", "Hf81": "N101 2.00, N92 2.00, N110 2.00, Ge50 2.78, C100 2.82, C109 2.86"}, "loewdin_charges_e": {"Ge50": -0.29, "Hf81": 1.18, "mean of all atoms": 0.03}, "gap_eV": {"r²SCAN+rVV10": 1.35, "HSE06-D3(BJ)": 1.75}, "band_edges_from_the_vacuum_eV": {"r²SCAN+rVV10": {"highest_filled": -4.07, "lowest_empty": -2.71}, "HSE06-D3(BJ)": {"highest_filled": -4.27, "lowest_empty": -2.52}}, "dipole_e_Å": 0.6}, {"state": "the leaving gas", "is": "a molecule of C₂H₇N", "lengths_Å": {"H74–N83": 1.01}, "bonded_neighbours_Å": {"H74": "N83 1.01", "N83": "H74 1.01, C84 1.45, C82 1.45"}, "loewdin_charges_e": {"H74": 0.31, "N83": -0.41, "mean of all atoms": 0.04}, "homo_lumo_gap_eV": {"r²SCAN+rVV10": 5.14, "HSE06-D3(BJ)": 5.58}}]}, "structures": {"about": "Positions in Å of the reacting groups and the atoms that hold them, with the vacuum along +z. The slab is periodic in its plane, so two bonded atoms may be printed a cell apart. The minima and saddles are r²SCAN+rVV10's.", "the path's start": "Ge42 7.16 6.99 14.01; Ge47 9.98 9.81 14.02; Ge50 9.03 7.93 15.28; Ge53 10.79 6.18 15.24; H74 8.67 8.27 16.74; Hf81 8.61 8.25 19.88; C82 8.03 10.68 18.00; N83 7.60 9.40 18.50; C84 6.33 9.00 17.95; H85 8.11 10.67 16.89; H86 7.33 11.48 18.26; H87 9.01 10.94 18.40; H88 5.52 9.69 18.22; H89 6.04 8.00 18.30; H90 6.36 8.95 16.84; C91 11.33 8.48 18.72; N92 10.56 8.82 19.90; C93 11.34 9.52 20.88; H94 12.17 7.80 18.95; H95 10.71 7.97 17.97; H96 11.76 9.37 18.24; H97 10.73 9.76 21.76; H98 11.75 10.46 20.48; H99 12.20 8.92 21.22; C100 7.30 10.00 22.04; N101 7.83 8.70 21.70; C102 7.66 7.75 22.78; H103 7.44 10.70 21.21; H104 7.81 10.43 22.92; H105 6.23 9.96 22.27; H106 8.04 6.77 22.49; H107 8.20 8.07 23.68; H108 6.60 7.63 23.05; C109 7.08 5.67 19.77; N110 8.39 6.25 19.57; C111 9.36 5.25 19.16; H112 6.37 6.44 20.12; H113 6.67 5.23 18.85; H114 7.10 4.88 20.54; H115 10.35 5.70 19.06; H116 9.43 4.44 19.89; H117 9.09 4.80 18.19", "the saddle": "Ge42 7.21 7.02 14.01; Ge47 9.95 9.76 14.02; Ge50 8.98 7.99 15.42; Ge53 10.75 6.22 15.26; H74 8.47 8.47 17.01; Hf81 8.68 8.08 19.81; C82 8.11 10.49 17.88; N83 7.79 9.09 18.15; C84 6.41 8.78 17.77; H85 8.02 10.70 16.80; H86 7.42 11.16 18.40; H87 9.13 10.71 18.19; H88 5.69 9.38 18.33; H89 6.20 7.72 17.94; H90 6.26 8.97 16.70; C91 11.36 8.42 18.76; N92 10.56 8.79 19.91; C93 11.27 9.62 20.85; H94 12.24 7.82 19.04; H95 10.78 7.81 18.04; H96 11.72 9.30 18.21; H97 10.64 9.87 21.70; H98 11.61 10.55 20.38; H99 12.16 9.11 21.24; C100 7.59 10.02 21.71; N101 7.67 8.59 21.48; C102 6.96 7.82 22.47; H103 8.13 10.57 20.94; H104 8.02 10.30 22.68; H105 6.55 10.38 21.69; H106 7.04 6.75 22.27; H107 7.36 8.00 23.48; H108 5.89 8.08 22.50; C109 7.28 5.49 19.57; N110 8.60 6.09 19.52; C111 9.63 5.11 19.26; H112 6.51 6.25 19.78; H113 7.02 5.01 18.62; H114 7.21 4.74 20.37; H115 10.62 5.58 19.23; H116 9.65 4.33 20.04; H117 9.47 4.60 18.29", "the path's end": "Ge42 7.25 7.04 14.12; Ge47 9.93 9.72 14.09; Ge50 9.04 7.95 15.65; Ge53 10.81 6.19 15.27; H74 7.74 9.90 16.93; Hf81 9.06 8.25 18.73; C82 7.49 11.19 18.48; N83 7.48 9.82 17.91; C84 6.15 9.18 17.97; H85 6.98 11.89 17.82; H86 6.98 11.19 19.44; H87 8.52 11.52 18.61; H88 5.88 9.02 19.01; H89 6.21 8.21 17.46; H90 5.38 9.78 17.47; C91 11.85 8.91 18.49; N92 10.72 9.20 19.35; C93 11.13 9.84 20.58; H94 12.58 8.25 18.99; H95 11.53 8.40 17.57; H96 12.38 9.82 18.18; H97 10.28 9.99 21.25; H98 11.60 10.81 20.39; H99 11.87 9.22 21.12; C100 7.63 9.31 21.25; N101 7.94 8.16 20.44; C102 7.36 6.97 21.03; H103 8.14 10.21 20.89; H104 7.94 9.16 22.29; H105 6.54 9.54 21.27; H106 7.62 6.08 20.45; H107 7.71 6.82 22.06; H108 6.26 7.04 21.07; C109 8.81 5.23 18.16; N110 9.56 6.29 18.77; C111 10.66 5.77 19.55; H112 7.98 5.61 17.57; H113 9.45 4.63 17.48; H114 8.40 4.53 18.90; H115 11.22 6.58 20.03; H116 10.30 5.10 20.35; H117 11.35 5.19 18.93"}, "run_times": ["search for the step's paths with the learned potential PET-MAD and D3(BJ) (117 atoms): 3,749 s on 16 vCPUs (AMD EPYC).", "first guesses at the step's saddles with the learned potential PET-MAD and D3(BJ) (117 atoms): 550 s on 16 vCPUs (AMD EPYC).", "searches for saddles and their ends with a learned potential, and not DFT, 3 runs (117 atoms): 16 to 126 s each on one shared H100.", "relaxations with a learned potential, and not DFT, 2 runs (107 to 117 atoms): 31 s each on one shared H100.", "checks of the proposed structures with the learned potential PET-MAD and D3(BJ), 2 runs (117 atoms): 63 to 186 s each on 8 vCPUs (Intel Xeon).", "r²SCAN+rVV10 relaxation in our DFT code, with the learned potential PET-MAD choosing the steps, 10 runs (80 to 117 atoms): 62 to 580 s each on 16 vCPUs (AMD EPYC).", "r²SCAN+rVV10 single point in our DFT code, with a search for lower electronic states, 14 runs (80 to 117 atoms): 179 to 306 s each on 16 vCPUs (AMD EPYC).", "r²SCAN+rVV10 relaxation of a molecule in our DFT code, with the learned potential PET-MAD choosing the steps (37 atoms): 147 s on 16 vCPUs (AMD EPYC).", "r²SCAN+rVV10 single point of a molecule in our DFT code, with a search for lower electronic states, 2 runs (37 atoms): 45 to 86 s each on 16 vCPUs (AMD EPYC).", "r²SCAN+rVV10 search for saddles and their ends in our DFT code, with the learned potential PET-MAD choosing the steps (117 atoms): 2,750 s on 16 vCPUs (AMD EPYC).", "search for the lowest product with the learned potential PET-MAD and D3(BJ) (117 atoms): 602 s on 16 vCPUs (AMD EPYC).", "r²SCAN+rVV10 relaxation of a molecule in our DFT code, with the learned potential PET-MAD choosing the steps, 2 runs (10 atoms): 21 s each on 8 vCPUs (AMD EPYC).", "r²SCAN+rVV10 single point of a molecule in our DFT code, with a search for lower electronic states, 3 runs (10 atoms): 21 to 33 s each on 8 vCPUs (AMD EPYC).", "rev-vdW-DF2 single point of a molecule in our DFT code, with a search for lower electronic states (37 atoms): 27 s on 16 vCPUs (AMD EPYC).", "RPBE single point of a molecule in our DFT code, with a search for lower electronic states (37 atoms): 30 s on 16 vCPUs (Intel Xeon).", "HSE06-D3(BJ) single point of a molecule in our DFT code, with a search for lower electronic states (37 atoms): 12 s on one H200.", "ωB97M-V single point of a molecule in our DFT code, with a search for lower electronic states (37 atoms): 19 s on one H200.", "rev-vdW-DF2 single point of a molecule in our DFT code, with a search for lower electronic states (10 atoms): 23 s on 8 vCPUs (Intel Xeon).", "RPBE single point of a molecule in our DFT code, with a search for lower electronic states (10 atoms): 16 s on 8 vCPUs (AMD EPYC).", "HSE06-D3(BJ) single point of a molecule in our DFT code, with a search for lower electronic states (10 atoms): 27 s on 8 vCPUs (AMD EPYC).", "ωB97M-V single point of a molecule in our DFT code, with a search for lower electronic states (10 atoms): 69 s on 8 vCPUs (AMD EPYC).", "rev-vdW-DF2 single point in our DFT code, with a search for lower electronic states (80 atoms): 116 s on 16 vCPUs (Intel Xeon).", "RPBE single point in our DFT code, with a search for lower electronic states (80 atoms): 105 s on 16 vCPUs (AMD EPYC).", "HSE06-D3(BJ) single point in our DFT code, with a search for lower electronic states (80 atoms): 20 s on one H200.", "ωB97M-V single point in our DFT code, with a search for lower electronic states (80 atoms): 57 s on one H100.", "r²SCAN+rVV10 single point in our DFT code, with a search for lower electronic states (80 atoms): 219 s on 32 vCPUs (Intel Xeon).", "rev-vdW-DF2 single points on 4 structures in our DFT code, with a search for lower electronic states (117 atoms): 637 s on 16 vCPUs (AMD EPYC).", "RPBE single points on 4 structures in our DFT code, with a search for lower electronic states (117 atoms): 588 s on 16 vCPUs (AMD EPYC).", "HSE06-D3(BJ) single points on 4 structures in our DFT code, with a search for lower electronic states (117 atoms): 234 s on one H200.", "ωB97M-V single points on 4 structures in our DFT code, with a search for lower electronic states (117 atoms): 280 s on one H200.", "r²SCAN+rVV10 single points on 4 structures in our DFT code, with a search for lower electronic states (117 atoms): 1,418 s on 32 vCPUs (AMD EPYC).", "r²SCAN+rVV10 force constants by finite differences in our DFT code, 6 runs (37 to 117 atoms): 702 to 3,444 s each on 16 vCPUs (AMD EPYC).", "r²SCAN+rVV10 force constants by finite differences in our DFT code (10 atoms): 244 s on 8 vCPUs (AMD EPYC)."]}